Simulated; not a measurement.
{"formula": "Sb2S3", "space_group": "Pnma", "property": "phonon-limited carrier mobility", "of": {"carriers": "holes"}, "method": {"name": "Iterated Boltzmann equation with all phonons and electron–phonon matrix elements in PBEsol at the structure given, dipoles and quadrupoles included, on bands that our own script fitted to HSE06's, with spin–orbit coupling in the bands but not in the permittivities", "program": "ABINIT 10.8.3, and our DFT code for HSE06's bands", "known_error": "It leaves out defects, dopants, polarons and two-phonon scattering, and our tests, in which ten mobilities came out 0.7 to 3.2 times those measured, had no crystal of separate atoms, molecules or chains."}, "notes": ["The conductivity mass is the harmonic mean over three axes.", "Values without an axis are means over directions.", "The acoustic phonons' share is that of the resistivity's mean over directions, on the coarser mesh of wavevectors.", "The remaining notes are on the crystal's structure and ground state.", "The gap in r²SCAN+rVV10 is typically 20 to 30% too narrow, by our tests."], "caution": "The crystal's structure or ground state is in some doubt; see the notes after the results.", "values": {"drift_mobility_300K_cm2_per_V_s": 43, "drift_mobility_by_axis_300K_cm2_per_V_s": {"a": 26, "b": 58, "c": 45}, "weighted_mobility_300K_cm2_per_V_s": 23, "diffusion_coefficient_300K_cm2_per_s": 1.1, "momentum_relaxation_time_300K_fs": 19, "acoustic_branches_share_of_resistance_to_nearest_5_percent": 5, "conductivity_mass_300K_in_electron_masses": 0.76, "conductivity_mass_by_axis_300K_in_electron_masses": {"a": 1.3, "b": 0.52, "c": 0.8}, "density_of_states_mass_of_all_valleys_300K_in_electron_masses": 0.67, "effective_density_of_states_300K_1e19_per_cm3": 1.4, "modelled_seebeck_coefficient_at_1e18_per_cm3_300K_microvolt_per_K": 390, "modelled_highest_power_factor_300K_microwatt_per_cm_K2": 2.7, "electronic_permittivity": 11.2, "static_permittivity": 66.5, "highest_phonon_energy_meV": 42}, "structure": {"cell": {"a": 11.479, "b": 3.842, "c": 11.215}, "sites": [["Sb", "4c", 0.0289, 0.25, 0.1732], ["Sb", "4c", 0.3526, 0.25, 0.965], ["S", "4c", 0.0496, 0.25, 0.6223], ["S", "4c", 0.2045, 0.25, 0.3091], ["S", "4c", 0.376, 0.25, 0.5608]], "relaxed_in": "r²SCAN+rVV10", "starting_structure": "a calculated one from the Materials Project"}, "ground_state": {"method": "r²SCAN+rVV10", "program": "our DFT code", "energy_above_hull_meV_per_atom": 0, "magnetic_order": "none"}, "notes_on_the_results": {"notes": ["Of the holes, 78% lie in one valley at Γ and 22% in four valleys near k = (0.42, 0, 0.17) in the cell's reciprocal vectors (103 meV further from the gap). The valleys' places and number are PBEsol's. HSE06 can misplace one valley against another by 0.1 eV, which could change the mobility severalfold. The band nearest the gap holds 93% of the holes, and the next bands hold the rest.", "The permittivities are PBEsol's, with its gap widened by 0.61 eV, as much as HSE06 widens it between PBEsol's edges. With so large a part from the lattice, this calculation tends to overstate the static permittivity, sometimes twofold or more. 1/ε∞ − 1/ε₀, together with the polar phonons' energy, sets how strongly those of long wavelength scatter. The polar phonons that scatter most may lie below the highest. At shorter wavelengths the scattering keeps more of PBEsol's own screening.", "The Seebeck coefficient and the power factor are from a model with these carriers alone, in which the conductivity is a power of the energy, fitted to the Boltzmann equation's solution. The power factor is the highest within the doping that the model covers, at about 2 × 10¹⁹ per cm³. The model leaves out scattering by dopants, screening by their carriers, and phonon drag. It also takes all the valleys as one band. Where some lie a little further from the gap, as here, that can leave the power factor too low, by as much as half. In our tests on 19 samples of seven crystals, within the doping that it covers, the model gave 0.3 to 1.4 times the measured Seebeck coefficients, and typically 0.8 times. It gave 1.2 to 6 times four measured power factors. With a third as many wavevectors the power factor is 25% higher.", "With PBEsol's own bands (conductivity mass 1.8 mₑ) and electronic permittivity (13.1), the mobility would be about 0.11 times as high. On PBEsol's own bands the main kind of valley holds only 18% of the holes, so the result rests on HSE06's offsets between the valleys. With a third as many wavevectors for the carriers, the mobility is 21% higher, so a finer mesh would probably lower it further. That is for the mean. The coarser mesh gives 33 along a, 69 along b and 55 along c.", "The remaining notes are on the crystal's structure and ground state.", "The crystal's relaxation began in space group Pmn2_1 with 20 atoms in the primitive cell, and ended within 0.03 Å of the higher symmetry of space group Pnma.", "Only estimates put some other structures of this formula higher, so one may still be lower. They rest partly on a stored DFT result in ABINIT's r²SCAN, shifted by a fit to the scale of our DFT code's r²SCAN+rVV10, and partly on a structure that a learned potential relaxed, and DFT didn't."]}, "run_times": {"this_property": ["ABINIT, PBEsol search for band valleys with its ground state (20 atoms, bands with spin–orbit coupling): 2.4 h on 32 vCPUs (AMD EPYC).", "ABINIT, PBEsol DFPT electron–phonon coupling with its ground state and iterative Boltzmann mobilities (20 atoms, 16-point q-mesh, k-meshes up to 8×56×16 near the band edge, bands with spin–orbit coupling): 10 h on 60 vCPUs (Intel Xeon)."]}}